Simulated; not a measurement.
{"formula": "Y2Ti2O5Te2", "space_group": "I4/mmm", "property": "lattice thermal conductivity", "of": {"temperature_K": 300}, "method": {"name": "the phonons' Boltzmann equation with three-phonon, four-phonon and isotope scattering but none by electrons, and wave-like tunnelling between branches, on forces from r²SCAN+rVV10", "program": "The DFT code, phono3py 4.13 and FourPhonon 1.3, with our own scripts for the force constants", "known_error": "In our test on six metals, against the lattice's part in published calculations that have the electrons' scattering, three came within 15% and three were about 2 to 4 times too high, and four carbides and nitrides that we checked for their high values were 4 to 9 times too high."}, "notes": ["The crystal is taken as perfectly ordered, and any mixing of its elements on one kind of site, as in a solid solution, would usually lower the conductivity, and greatly if their masses differ widely.", "The conductivity is a mean over directions, for the perfect lattice as it is at 0 K, whether or not that survives to this temperature.", "The force constants were fitted to the forces in 80 randomly displaced supercells, without the long-range forces of Born charges, which need a gap.", "Across weak bonds the value is the least sure: in three layered crystals, other random supercells moved it by 11 to 24%, and the ratio of the best direction to the worst by up to 37%.", "The strongest bonds set the cubic forces' share, which says little of a loosely held atom.", "The carriers' medians are weighted by the heat that each mode carries, and that of the free path needn't be the product of the other two. These medians follow whichever modes still carry the heat, so more scattering can raise them.", "The carriers' speed along a direction is only its part that way, and the figures that name no direction are of the mean.", "Branches are counted from the lowest at each wavevector.", "The phonons' mesh has 726 wavevectors, and a listed mode's share of the heat is that of all its equivalent wavevectors together. The modes nearest Γ also stand for the longer waves that the mesh misses, so their shares, and those of the lowest frequencies, depend on the mesh.", "Tunnelling between branches is in the conductivity, and is left out of the shares of the heat and of the medians.", "An element's sites are numbered in the order in which the structure lists them.", "The heat capacity and the diffusivity too are the vibrations' alone.", "The supercells' electrons are smeared by 0.2 eV, which weakens any anomaly that comes from the Fermi surface.", "Wavevectors q are in the reciprocal axes of the conventional cell.", "The values leave out spin–orbit coupling."], "caution": "The crystal's structure or ground state is in some doubt; see the notes after the results.", "values": {"conductivity_W_per_m_K": 6.0, "conductivity_by_axis_W_per_m_K": {"a": 8.2, "b": 8.2, "c": 1.4}, "isotopically_pure_conductivity_W_per_m_K": 6.0, "conductivity_in_100_nm_grains_W_per_m_K": 4.0, "conductivity_by_axis_within_one_100_nm_grain_W_per_m_K": {"a": 5.8, "b": 5.8, "c": 0.59}, "frequency_below_which_heat_is_carried_in_100_nm_grains_cm-1": {"50%": 77, "90%": 330}, "percent_of_heat_by_the_lowest_three_branches_in_100_nm_grains": 45, "lattice_thermal_diffusivity_mm2_per_s": 3.1, "isochoric_heat_capacity_MJ_per_m3_K": 1.94, "heat_carriers": {"median_free_path_nm": 36, "median_speed_km_per_s": 2.5, "median_lifetime_ps": 13, "percent_of_heat_capacity_that_carries_half_the_heat": 1.5}, "heat_carriers_along_the_best_direction": {"median_speed_km_per_s": 2.2, "median_lifetime_ps": 10, "percent_of_heat_capacity_that_carries_half_the_heat": 1.1}, "heat_carriers_along_the_worst_direction": {"median_speed_km_per_s": 2.1, "median_lifetime_ps": 180, "percent_of_heat_capacity_that_carries_half_the_heat": 0.03}, "frequency_below_which_heat_is_carried_cm-1": {"50%": 54, "90%": 288}, "percent_of_heat_by_frequency_cm-1": {"0 to 50": 46, "50 to 100": 29, "100 to 150": 6, "150 to 200": 2, "200 to 250": 3, "250 to 300": 4, "300 to 350": 4, "350 to 400": 3, "over 400": 3}, "percent_of_heat_by_branch": {"1": 28, "2": 18, "3": 13, "4": 7, "5": 7, "6": 4, "7 to 33": 22}, "modes_that_carry_the_most_heat": [{"branch": 2, "at": "q = (1/11, 0, 1/3)", "equivalent_wavevectors": 8, "frequency_cm-1": 32, "speed_km_per_s": 3.5, "lifetime_ps": 40, "percent_of_heat": 3.8}, {"branch": 1, "at": "q = (1/11, 0, 0)", "equivalent_wavevectors": 4, "frequency_cm-1": 18, "speed_km_per_s": 2.5, "lifetime_ps": 130, "percent_of_heat": 3.7}, {"branch": 1, "at": "q = (1/11, 0, 1/3)", "equivalent_wavevectors": 8, "frequency_cm-1": 18, "speed_km_per_s": 2.2, "lifetime_ps": 100, "percent_of_heat": 3.7}, {"branch": 2, "at": "q = (1/11, 0, 0)", "equivalent_wavevectors": 4, "frequency_cm-1": 31, "speed_km_per_s": 3.6, "lifetime_ps": 42, "percent_of_heat": 2.5}, {"branch": 3, "at": "q = (1/11, 0, 1/3)", "equivalent_wavevectors": 8, "frequency_cm-1": 45, "speed_km_per_s": 4.0, "lifetime_ps": 17, "percent_of_heat": 2.1}, {"branch": 1, "at": "q = (1/11, 1/11, 1/3)", "equivalent_wavevectors": 8, "frequency_cm-1": 26, "speed_km_per_s": 2.4, "lifetime_ps": 53, "percent_of_heat": 2.0}, {"branch": 2, "at": "q = (1/11, 0, 2/3)", "equivalent_wavevectors": 8, "frequency_cm-1": 35, "speed_km_per_s": 3.3, "lifetime_ps": 33, "percent_of_heat": 1.9}, {"branch": 1, "at": "q = (2/11, 1/11, 1/3)", "equivalent_wavevectors": 16, "frequency_cm-1": 43, "speed_km_per_s": 2.7, "lifetime_ps": 25, "percent_of_heat": 1.8}], "heat_capacity_weighted_anharmonic_linewidth_percent_of_frequency": 2.8, "cubic_forces_at_classical_thermal_displacements_percent_of_harmonic": 18, "four_phonon_percent_of_heat_carrying_phonons_scattering": 5, "tunnelling_percent_of_conductivity": 4}, "structure": {"cell": {"a": 3.832, "c": 26.764}, "sites": [["Y", "4e", 0, 0, 0.3633], ["Ti", "4e", 0, 0, 0.0671], ["O", "2a", 0, 0, 0], ["O", "8g", 0, 0.5, 0.0836], ["Te", "4e", 0, 0, 0.1928]], "relaxed_in": "r²SCAN+rVV10", "starting_structure": "a calculated one from the Alexandria database"}, "ground_state": {"method": "r²SCAN+rVV10", "program": "dft", "energy_above_hull_meV_per_atom": 56, "magnetic_order": "none"}, "notes_on_the_results": {"notes": ["In r²SCAN+rVV10 the crystal has no gap, or one of under 0.1 eV. Heat that electrons carry, which is most of a good metal's, is left out, and so is their scattering of phonons. In our test, InAs, InSb and black phosphorus, whose calculated gaps are under 0.1 eV, came within 13% of their measured conductivities. Cu, TiC and θ-TaN came within 15% of the lattice's part in published calculations that have that scattering, but W was 4 times as high. Al was about 2 to 3.5 times as high as published even without it. TiN, HfN, TaC and NbC, which were checked for their high values, were 4 to 9 times as high as published lattice parts.", "The conductivity would be 6% higher without four-phonon scattering, and 3% lower in the relaxation-time approximation.", "Our own correction for the longest sound waves, which phono3py's mesh samples poorly, gives 9% of the conductivity.", "The grains' walls are taken to scatter every phonon. The conductivity in grains includes 0.26 W/(m K) of tunnelling, which was calculated again with the walls' scattering added to the modes' widths. The values by axis within one grain include tunnelling.", "Tunnelling isn't calculated again for the mean values without four-phonon scattering and with one isotope of each element, but is held at 0.26 W/(m K).", "By the fitted force constants, the lowest optical mode at Γ is 38 cm⁻¹, moving the atoms mostly perpendicular to c, with 48% of its kinetic energy on Te, 31% on Y and 12% on Ti; and the lowest mode of the waves that double the cell, at the zone-boundary point q = (0, 0, 1), is 21 cm⁻¹, moving the atoms mostly perpendicular to c, with 39% of its kinetic energy on Te, 30% on Y, 17% on Ti and 14% on O (11% on O2). Under 40 cm⁻¹ the fit can be off by tens of cm⁻¹, and can hide a weak instability. A mode can be low because its atoms are heavy, so these shares needn't show which atom is held most loosely.", "A separate calculation of its harmonic spectrum, by frozen waves, found no imaginary mode at its own wavevectors.", "The remaining notes are on the crystal's structure and ground state.", "The ground state's bands, in r²SCAN+rVV10, touch or overlap only slightly, and that functional can close a real gap."]}, "run_times": {"this_property": ["Drawing of randomly displaced supercells: 1 s on 4 vCPUs (AMD EPYC).", "r²SCAN+rVV10 single point, 84 runs: from 10 s (33 atoms, 30 k-points) to 53 s (55 atoms, 48 k-points) on 16 vCPUs (AMD EPYC), summing to 35 min.", "phono3py and FourPhonon, phonon Boltzmann transport with three-phonon scattering and randomly sampled four-phonon processes, after a fit of force constants to given forces (11 atoms, 726 three-phonon q-points): 3.2 min on 16 vCPUs (Intel Xeon).", "Together these used 10 vCPU-hours."]}}